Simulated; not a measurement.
{"formula": "Sr2SeBr2", "space_group": "R-3m", "property": "Bader charges", "method": {"name": "r²SCAN+rVV10, with Bader's analysis of the density", "program": "our DFT code", "known_error": "In our tests on over 100 crystals, our DFT code's and VASP's mean charges of an element differed by 0.01 e in the median, and by about 0.3 e at most, in perchlorates, where our DFT code's match a calculation with all the electrons."}, "notes": ["A Bader charge is not an oxidation state: in a salt it's usually smaller, and in an alloy it also counts how the atoms share the space.", "Our own script averages the atoms' charges, and gives any maximum of the density on a bond between two like atoms of a non-metal or metalloid to those atoms.", "The remaining notes are on the crystal's structure and ground state.", "The gap in r²SCAN+rVV10 is typically 20 to 30% too narrow, by our tests."], "structure": {"cell": {"a": 4.47, "c": 29.426}, "sites": [["Sr", "6c", 0, 0, 0.3942], ["Se", "3a", 0, 0, 0], ["Br", "6c", 0, 0, 0.2183]], "relaxed_in": "r²SCAN+rVV10", "starting_structure": "a calculated one from the Alexandria database"}, "values": {"mean_charges_e": {"Sr": 1.55, "Se": -1.5, "Br": -0.79}, "mean_basin_volumes_Å3": {"Sr": 19.6, "Se": 41.8, "Br": 43.7}}, "ground_state": {"method": "r²SCAN+rVV10", "program": "our DFT code", "energy_above_hull_meV_per_atom": 41, "magnetic_order": "none"}, "run_times": {"this_property": ["Our DFT code, r²SCAN+rVV10 single point with Bader charges (5 atoms, 338 k-points): 17 s on 4 vCPUs (Intel Xeon)."]}}